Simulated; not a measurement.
{"formula": "Ba2SrGe", "space_group": "Cmcm", "property": "a calculation that gave no result", "of": {"calculation": "magnetocrystalline anisotropy", "settings": {"functional": "r2SCAN", "self-consistent": false}}, "method": {"name": "magnetocrystalline anisotropy, for the crystal as relaxed in r²SCAN+rVV10", "program": "dft"}, "caution": "The crystal's structure or ground state is in some doubt; see the notes after the results.", "structure": {"cell": {"a": 4.694, "b": 14.643, "c": 10.31}, "sites": [["Ba", "8f", 0, 0.1484, 0.0718], ["Sr", "4c", 0, 0.4137, 0.25], ["Ge", "4c", 0, 0.76, 0.25]], "relaxed_in": "r²SCAN+rVV10", "starting_structure": "a calculated one from the Alexandria database"}, "ground_state": {"method": "r²SCAN+rVV10", "program": "dft", "energy_above_hull_meV_per_atom": 86, "magnetic_order": "ferromagnetic", "kind_of_order_is_decided_in_this_method": false}, "notes_on_the_results": {"notes": ["The anisotropy is not settled, since the spins' response to spin–orbit coupling could not be solved.", "The remaining notes are on the crystal's structure and ground state.", "The magnetic order is undecided, since a rougher run with opposed spins, which are slight within the atomic spheres, ended near or below parallel spins and wasn't followed up. DFT often gives a metal weak moments that the real one lacks, so this one's may not be real."]}, "run_times": {"this_calculation": ["r²SCAN single point with force-theorem magnetic anisotropy, stopped by an error, 2 runs (8 atoms, 108 k-points, spin-polarised): 2.3 min each on 16 vCPUs (AMD EPYC)."]}}